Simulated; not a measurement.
{"formula": "Ba3(PO4)2", "space_group": "R-3m", "property": "point defect", "of": {"defect": "interstitial Li"}, "method": {"name": "HSE06 supercell at one k-point, with the atoms held where r²SCAN left them after a search in PBEsol, and corrected for its size", "program": "VASP 6.6.1, with our DFT code for the band gap and the permittivities, and pydefect 0.10.1 for the correction", "known_error": "This sort of defect wasn't checked systematically, but donors' levels deeper than 0.1 eV were 0.3 eV from measured ones on average, and anion vacancies' 0.5 eV."}, "notes": ["Charges from +1 to −1 were calculated, in a supercell of 52 atoms whose images lie 9.6 Å apart. There, at one mean-value k-point, away from Γ, VASP relaxed seven defect structures with PBEsol, and then, with r²SCAN, the best at each charge that the defect held. A relaxation stops, often at its first step in the second functional, once it is predicted to gain under 4 meV more in the first or 8 meV in the second, and that gain is counted. One that runs out of steps may have up to 50 meV left. The size correction (after Kumagai and Oba) uses a static permittivity of 9.8 to 15.7 by axis.", "Only its likeliest places were calculated, so a lower one may have been missed. Only the nearest neighbours are listed, so longer bonds may be left out.", "The remaining notes are on the crystal's structure and ground state.", "The gap in r²SCAN is typically 20 to 30% too narrow, by our tests."], "caution": "Some of these results are doubtful; see the notes after them.", "values": {"host_band_gap_eV": 7.0, "stable_charges": [1], "further_charges_may_be_stable": true, "transition_levels": []}, "structure": {"cell": {"a": 5.613, "c": 21.063}, "sites": [["Ba", "3a", 0, 0, 0], ["Ba", "6c", 0, 0, 0.2088], ["P", "6c", 0, 0, 0.4075], ["O", "6c", 0, 0, 0.3345], ["O", "18h", 0.1501, 0.8499, 0.5674]], "relaxed_in": "r²SCAN", "starting_structure": "a measured one from the Crystallography Open Database"}, "ground_state": {"method": "r²SCAN", "program": "our DFT code", "energy_above_hull_meV_per_atom": 0, "magnetic_order": "none"}, "notes_on_the_results": {"notes": ["VASP then ran HSE06 on three of the defect's structures and on the perfect cell, with the atoms held. Those are the states that were stable in r²SCAN or might become so, and the hybrid hasn't tested any other charge. The valence-band top is the perfect cell's highest level, moved by r²SCAN's step from its k-point to the true top, and the gap of 7.0 eV is HSE06's by our DFT code.", "The study in r²SCAN has these doubts. A charge more negative than 0 would be unusual for this defect, and isn't counted. Whether a charge more negative than +1 is stable isn't known, since that turns on an energy that this method can't give. The hybrid ran only on its structures, so a level beside a charge of −1 isn't settled here either.", "As the Fermi level rises through the gap, the defect's charge seems to go from +1 to −1. (+1/−1) isn't settled, and came out 6.35 eV above the valence-band top and 0.65 eV below the conduction-band bottom. It takes more than one electron at once (negative U), and there the charge 0 lies 0.11 eV higher.", "Counting from the valence-band top, the study from r²SCAN's energies, in the same gap, has (+1/−1) at 6.29 eV. Not all of that study's levels are settled.", "At a charge of +1, it has 4 O at 1.84 to 2.17 Å. At a charge of −1, it has 2 O at 1.83 to 1.94 Å.", "At a charge of −1 the defect has more electrons than its kind usually holds. The extra electrons may be trapped on the host's atoms beside it, and no run shows whether they would be lower if trapped far away. Not every starting structure settled in the search for a distortion that traps an electron at a charge of +1, so a lower state at a charge of 0 may have been missed.", "HSE06 often makes so wide a gap too narrow, by a few tenths of an eV or, in the widest, by over 2 eV, so levels may lie further from one edge or both than is given, and one just inside the true gap may be missed."]}, "run_times": {"this_property": ["Our DFT code, r²SCAN single point (13 atoms, 4×4×4 k-mesh): 9 s on 4 vCPUs (AMD EPYC).", "Our DFT code, HSE06 single point with band energies (13 atoms, 36 k-points, bands at 4 k-points): 43 s on 16 vCPUs (AMD EPYC).", "Our DFT code, r²SCAN single point with band energies (13 atoms, 108 k-points, bands at 4 k-points): 7 s on 4 vCPUs (AMD EPYC).", "Our DFT code, r²SCAN DFPT Γ-point phonons, permittivity and Born charges with their ground state (13 atoms, 4×4×4 k-mesh, further k-points of its own for the field's response): 19 s on 16 vCPUs (AMD EPYC).", "pydefect, finite-size charge corrections, 14 runs: 2 to 3 s each on 4 vCPUs (AMD EPYC), summing to 36 s.", "Its runs, timed or not, include those on the perfect crystal, and the semilocal search for the defect's structures."]}}